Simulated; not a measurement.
{"formula": "RhIn2", "space_group": "P4/mmm", "property": "pair of antisites", "of": {"defect": "In and Rh on each other's sites", "charge": 0}, "method": {"name": "r²SCAN supercell, relaxed in a fixed cell", "program": "dft", "known_error": "It wasn't checked against measurement; in our tests larger cells changed it by up to 0.52 eV, and may change it by more where the two atoms aren't neighbours or leave their sites."}, "caution": "Some of these results are doubtful; see the notes after them.", "structure": {"cell": {"a": 4.588, "c": 3.008}, "sites": [["Rh", "1a", 0, 0, 0], ["In", "2e", 0, 0.5, 0.5]], "relaxed_in": "r²SCAN", "starting_structure": "a calculated one, made by putting other elements into a structure from the Materials Project or the Crystallography Open Database and relaxing it with the learned potential PET-OMat"}, "values": {"energy_to_exchange_two_nearby_atoms_eV": null}, "ground_state": {"method": "r²SCAN", "program": "dft", "energy_above_hull_meV_per_atom": 17, "magnetic_order": "none"}, "notes_on_the_results": {"notes": ["Its energy isn't settled. One In lies 5.3 Å away, about as far as the supercell reaches, yet its bond to one In, which is 4.6 Å from the defect, goes from 3.24 to 2.98 Å. So the distortion may be that of the defect and its copies together, and a lone one's may differ. In a supercell of 48 atoms that repeats every 11.0 Å, the calculation gave 2.15 eV for the exchange of In–Rh (2.74 Å). A lone swap's energy in this crystal may be very different, so nothing here counts as a value. A learned potential (PET-OMat) gave DFT its first guess.", "The remaining notes are on the crystal's structure and ground state.", "The crystal's relaxation began in space group I4/mcm with 6 atoms in the primitive cell, and ended within 0.03 Å of the higher symmetry of space group P4/mmm."]}, "run_times": {"this_property": ["The learned potential PET-OMat, relaxations of a supercell with an antisite pair (48 atoms, 1 defect position): 29 s on 16 vCPUs (AMD EPYC).", "r²SCAN relaxation in a fixed cell, 2 runs (48 atoms, 3×3×3 k-mesh): 47 s (4 steps) and 61 s (5 steps) on 16 vCPUs (AMD EPYC).", "r²SCAN single point, 3 runs (48 atoms): from 78 s (3×3×3 k-mesh, spin-polarised) to 3.6 min (192 k-points) on 16 vCPUs, summing to 6.3 min.", "r²SCAN single point, 2 runs (3 atoms): 6 s (432 k-points) and 14 s (3,072 k-points) on 4 vCPUs (AMD EPYC).", "Together these used 2.3 vCPU-hours.", "Its runs, timed or not, include those on the perfect crystal."]}}